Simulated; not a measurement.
{"formula": "C28H18Cl6Cu2N2O16", "space_group": "P-1", "property": "relaxed structure and formation energy", "method": {"name": "r²SCAN+rVV10", "program": "dft", "known_error": "On molecular and organic crystals with hydrogen in our tests, none with a Hubbard U, it put 14 formation energies 0.1 eV per atom below their measured enthalpies, and made volumes 5% too small, on average. Its competing phases and elements may have used any of our builds. Put on one zero, their energies agreed within 0.13 meV per atom in nine of ten, but about one magnetic run in fifty ended in another state."}, "notes": ["The hull is built from a list of measured and predicted phases of these elements, in the same method. Most of those were relaxed by a learned potential and then loosely by DFT, which in a few left the potential's cell as it was.", "In our tests the cohesive energies of 22 transition metals missed by 0.4 eV per atom on average, and a compound carries its elements' errors in proportion.", "The formation energy leaves out zero-point energy, which matters with so much hydrogen, and in our tests those of compounds rich in N–H bonds lay 0.06 to 0.19 eV per atom below their measured enthalpies.", "The cohesive energy is relative to free atoms, and not to free molecules.", "An organic compound can lie far above the hull and still keep, since its bonds change only over high barriers.", "The groups are judged by their atoms' distances, and leave out bonds to metals.", "A label such as H1 counts that element's sites, in the structure's order.", "The formation energy is relative to N₂ molecules, H₂ molecules, fcc Cu, graphite, O₂ molecules and Cl₂ molecules.", "Our list of phases has no other structure of this formula, so none was compared.", "r²SCAN binds monovalent Cu in oxides too weakly against divalent Cu and the metal, by about 0.1 eV for each Cu atom in our test against measurement. So it makes Cu₂O unstable against CuO and Cu, though the real one is stable. r²SCAN binds monovalent Cu in halides too weakly against divalent Cu and the metal, by 0.3 to 0.5 eV for each Cu atom in our tests against measurement. So it makes the real CuCl, CuBr and CuI unstable, and halides with less Cu too stable.", "Without a U, the gap in r²SCAN+rVV10 of a compound with moments on an open d shell can be several times too narrow.", "r²SCAN+rVV10 can choose the wrong magnetic order, or give one to a crystal that really has none."], "values": {"formation_energy_eV_per_atom": -0.456, "energy_above_hull_meV_per_atom": 271, "cohesive_energy_eV_per_atom": 5.03, "band_gap_eV": 1.02, "gap_is_direct": false, "least_direct_gap_eV": 1.06, "density_g_per_cm3": 2.09, "volume_Å3_per_atom": 10.77, "magnetic_order": "antiferromagnetic", "kind_of_order_is_decided_in_this_method": true, "net_moment_μB_per_formula_unit": 0.0, "covalent_groups_of_non_metals_per_formula_unit": {"C10H10N2": 1, "H2O": 4, "C6Cl2O4": 3}, "dimensions_of_bonding": 0, "is_polar": false, "nearest_neighbours_Å": {"H–O": 0.97, "N–H": 1.04, "H–C": 1.08, "C–O": 1.23, "C–C": 1.37, "C–Cl": 1.72, "Cu–O": 1.93}, "neighbours": {"N": "1 H at 1.04 Å and 2 C at 1.34 Å (C–N–C 122°)", "H1, H4 and H6": "1 O at 0.97 to 0.98 Å, facing 1 O at 1.76 to 1.91 Å (O–H···O 156 to 169°)", "H2": "1 N at 1.04 Å, facing 1 O at 1.77 Å (N–H···O 145°)", "H3, H5, H8 and H9": "1 C at 1.08 Å", "H7": "1 O at 0.97 Å, facing 1 O at 2.04 Å (O–H···O 169°)", "Cu": "5 O (4 at 1.93 to 1.95 and 1 at 2.23 Å) [CuO₅ square pyramid]", "C1, C9 and C10": "2 C at 1.38 to 1.42 Å (119 to 121° apart) and 1 Cl at 1.72 to 1.73 Å", "C2, C3, C6, C7, C13 and C14": "1 O at 1.23 to 1.28 Å and 2 C at 1.38 to 1.55 Å", "C4 and C5": "1 H at 1.08 Å, 1 N at 1.34 Å and 1 C at 1.37 to 1.38 Å (N–C–C 120°)", "C8 and C11": "1 H at 1.08 Å and 2 C at 1.37 to 1.40 Å (C–C–C 120°)", "C12": "3 C (2 at 1.40 and 1 at 1.48 Å)", "O1": "2 H at 0.98 Å (107° apart) and 1 Cu at 2.23 Å", "O2 and O5": "1 C at 1.23 to 1.25 Å", "O3": "2 H at 0.97 Å (108° apart)", "O4, O6, O7 and O8": "1 C at 1.26 to 1.28 Å and 1 Cu at 1.93 to 1.95 Å (C–O–Cu 113°)", "Cl1, Cl2 and Cl3": "1 C at 1.72 to 1.73 Å"}, "shortest_distances_of_other_pairs_Å": {"Cu–Cu": 3.86}, "lowest_mixture_of_other_formulas": [{"formula": "C", "share_of_atoms": 0.308}, {"formula": "CO2", "space_group": "Pa-3", "share_of_atoms": 0.243, "formation_energy_eV_per_atom": -1.384, "structure_is_from": "the Materials Project"}, {"formula": "NH4Cl", "space_group": "P-43m", "share_of_atoms": 0.167, "formation_energy_eV_per_atom": -0.706, "structure_is_from": "the Materials Project"}, {"formula": "(H3O)Cl·2H2O", "space_group": "Cc", "share_of_atoms": 0.153, "formation_energy_eV_per_atom": -1.036, "structure_is_from": "the Materials Project"}, {"formula": "Cu3Cl4", "space_group": "I-42m", "share_of_atoms": 0.065, "formation_energy_eV_per_atom": -0.725, "structure_is_from": "OQMD"}, {"formula": "(H3O)Cl·3H2O", "space_group": "P2_1", "share_of_atoms": 0.065, "formation_energy_eV_per_atom": -1.045, "structure_is_by_analogy": true}], "energy_above_that_mixture_meV_per_atom": 271}, "structure": {"cell": {"a": 9.322, "b": 9.246, "c": 10.109, "alpha": 79.62, "beta": 91.81, "gamma": 65.71}, "sites": [["N", "2i", 0.1208, 0.3052, 0.3868], ["H", "2i", 0.0098, 0.4206, 0.8828], ["H", "2i", 0.0066, 0.3962, 0.3595], ["H", "2i", 0.0527, 0.2451, 0.5736], ["H", "2i", 0.1232, 0.5018, 0.9124], ["H", "2i", 0.1973, 0.3546, 0.2017], ["H", "2i", 0.2168, 0.5369, 0.4993], ["H", "2i", 0.263, 0.4124, 0.6384], ["H", "2i", 0.3148, 0.0207, 0.6592], ["H", "2i", 0.4668, 0.1407, 0.2707], ["Cu", "2i", 0.2985, 0.1778, 0.9246], ["C", "2i", 0.0201, 0.0061, 0.1425], ["C", "2i", 0.0881, 0.0476, 0.9039], ["C", "2i", 0.1092, 0.054, 0.0512], ["C", "2i", 0.1497, 0.2146, 0.5123], ["C", "2i", 0.2314, 0.2778, 0.3018], ["C", "2i", 0.2533, 0.6443, 0.0815], ["C", "2i", 0.2728, 0.6483, 0.2336], ["C", "2i", 0.2974, 0.091, 0.558], ["C", "2i", 0.3504, 0.6883, 0.9945], ["C", "2i", 0.3873, 0.6988, 0.2785], ["C", "2i", 0.382, 0.1574, 0.3434], ["C", "2i", 0.419, 0.0628, 0.4749], ["C", "2i", 0.4606, 0.737, 0.0432], ["C", "2i", 0.4791, 0.7425, 0.1902], ["O", "2i", 0.1081, 0.4288, 0.8604], ["O", "2i", 0.1504, 0.6023, 0.0439], ["O", "2i", 0.1848, 0.5164, 0.5888], ["O", "2i", 0.1734, 0.0949, 0.8294], ["O", "2i", 0.1874, 0.6059, 0.3065], ["O", "2i", 0.2123, 0.1026, 0.0816], ["O", "2i", 0.4142, 0.2125, 0.7762], ["O", "2i", 0.4485, 0.2206, 0.0296], ["Cl", "2i", 0.0412, 0.0137, 0.31], ["Cl", "2i", 0.3345, 0.6768, 0.8264], ["Cl", "2i", 0.4108, 0.7056, 0.4466]], "relaxed_in": "r²SCAN+rVV10", "before_relaxation": {"source": "a measured one from the Crystallography Open Database", "space_group": "P-1", "cell": {"a": 9.331, "b": 9.488, "c": 10.352, "alpha": 80.07, "beta": 89.84, "gamma": 66.52}, "sites": [["N", "2i", 0.131, 0.2935, 0.3937], ["H", "2i", 0.02, 0.425, 0.876], ["H", "2i", 0.0409, 0.3682, 0.3687], ["H", "2i", 0.0726, 0.2299, 0.5698], ["H", "2i", 0.135, 0.489, 0.915], ["H", "2i", 0.2253, 0.3239, 0.2251], ["H", "2i", 0.228, 0.528, 0.519], ["H", "2i", 0.24, 0.443, 0.662], ["H", "2i", 0.3116, 0.0308, 0.6414], ["H", "2i", 0.4687, 0.1296, 0.2912], ["Cu", "2i", 0.3052, 0.1709, 0.9254], ["C", "2i", 0.0143, 0.0091, 0.139], ["C", "2i", 0.091, 0.0456, 0.9052], ["C", "2i", 0.1066, 0.0555, 0.0493], ["C", "2i", 0.1542, 0.2088, 0.5144], ["C", "2i", 0.245, 0.2651, 0.3099], ["C", "2i", 0.2559, 0.6402, 0.0836], ["C", "2i", 0.269, 0.6483, 0.2315], ["C", "2i", 0.2971, 0.091, 0.5576], ["C", "2i", 0.3533, 0.6884, 0.9977], ["C", "2i", 0.3801, 0.7017, 0.2745], ["C", "2i", 0.3902, 0.1493, 0.3496], ["C", "2i", 0.4216, 0.061, 0.476], ["C", "2i", 0.4574, 0.7414, 0.0441], ["C", "2i", 0.4727, 0.7467, 0.1878], ["O", "2i", 0.1198, 0.42, 0.867], ["O", "2i", 0.159, 0.5929, 0.0485], ["O", "2i", 0.1736, 0.5128, 0.5906], ["O", "2i", 0.1793, 0.0902, 0.8324], ["O", "2i", 0.1828, 0.6059, 0.3032], ["O", "2i", 0.2062, 0.1058, 0.0787], ["O", "2i", 0.4242, 0.2053, 0.7792], ["O", "2i", 0.453, 0.2123, 0.0287], ["Cl", "2i", 0.0297, 0.021, 0.3014], ["Cl", "2i", 0.3429, 0.6752, 0.8342], ["Cl", "2i", 0.3986, 0.7079, 0.4389]]}}, "measured": ["Measured at an unlisted temperature: a = 9.331 Å, b = 9.488 Å, c = 10.352 Å, α = 80.07°, β = 89.84° and γ = 66.52° (Juric et al., RSC Adv., 2016; COD 7225648). The relaxed volume is 6.1% smaller. In the measured cell, the relaxed fractional coordinates put every atom but H within 0.15 Å of its measured place, and every H within 0.41 Å. A measured place of H is often rough, above all where it was found with X-rays, which hardly see H and put it too near the atom that it is bonded to."], "notes_on_the_results": {"notes": ["DFT reaches this structure both by itself and after a learned potential has taken the relaxation's first steps. No distortion of lower symmetry was looked for, except any that an order of spins or orbitals brings, so the crystal may be unstable against one.", "Its volume ends 6% smaller than in the measured structure from which it began. The calculation leaves out thermal and zero-point expansion.", "The strongest bonds, judged by their lengths, form separate Cu₂H₄C₁₈O₁₄Cl₆, C₁₀H₁₀N₂ and H₂O groups, and the shortest contact between those is H–O at 1.76 Å. That joins two of one kind of part, and not parts of different kinds. Between atoms other than H it is N–O at 2.69 Å.", "The band gap is indirect, from the zone-boundary point k = (0, 0.5, 0) to the zone-boundary point k = (0.5, 0, −0.5). The least direct gap lies at the zone-boundary point k = (0.5, 0.5, 0). Here k is in the reciprocal axes of the conventional cell."]}, "run_times": {"relaxation_and_ground_state": ["The learned potential PET-MAD, first guess at the structure, which DFT may not use (72 atoms): 72 s on 4 vCPUs (AMD EPYC).", "r²SCAN+rVV10 single point, 23 runs: from 10 s (72 atoms, 8 k-points, light settings) to 51 s (144 atoms, 6 k-points, spin-polarised, light settings) on 16 vCPUs (Intel Xeon), summing to 10 min.", "r²SCAN+rVV10 relaxation, 5 runs (72 atoms, spin-polarised): from 48 s (8 k-points, 10 steps) to 2.4 min (3×3×3 k-mesh, 12 steps) on 16 vCPUs (Intel Xeon), summing to 7.4 min.", "r²SCAN+rVV10 single point with band energies, 3 runs (72 atoms, 48 k-points, spin-polarised): from 1.7 min (bands at 36 k-points) to 3.1 min (bands at 68 k-points) on 16 vCPUs (Intel Xeon), summing to 6.8 min.", "Together these used 6.5 vCPU-hours."]}}